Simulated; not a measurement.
{"material": "amorphous SiO₂/largely crystalline HfO₂ with an oxide layer of 75% Nb and 25% Be", "family": "dipole layers between amorphous silica and largely crystalline hafnia", "design": {"dopant": "Nb", "codopant": "Be", "share": 25}, "added_cations_1e14_per_cm2": {"Be": 1.81, "Nb": 5.44}, "method": "Learned potentials made this structure. NEP89 quenched the two films, and PET-MAD relaxed them, and then, with every mass set to 25 u, melted the middle of the stack at 5000 K, held it at 3200 K for 4.5 ps, cooled it to 1400 K in 9 ps and then to 100 K, and relaxed it. r²SCAN at 500 eV (PAW, Γ point, dipole correction) then relaxed it for up to 12 steps, towards 0.12 eV/Å. Atoms tagged 0 stayed where the potentials put them, and those tagged 2 moved as one body. The undoped stacks' and crystalline oxides' values were calculated beforehand in the DFT code, with the same PAW files. A threshold shift is the vacuum step of a blank, which is the same stack with a layer of HfO₂, less this stack's.", "check_against_measurements": "This method missed its check: for six elements, differences between mean shifts were 0.32 V off, where 0.25 was allowed and predicting no change gives 0.44. That supports a large change's direction, and not its size. The other quantities are unchecked. No measured shift was compared for Be. No measured shift was compared for Nb.", "limits": "There is no silicon channel, gate metal or fixed charge, and the layer was put at the interface by hand. The potentials have no explicit long-range electrostatics. PET-MAD's energies favour large dipoles more than r²SCAN's do, so it probably exaggerates differences between layers. The slab's free faces can set its gap. The melt's height is fixed by an assumed volume for each oxide, which the added thickness mostly repeats.", "note": "This is one small glass. Its step scatters from glass to glass by 0.6 to 1.2 V, depending on the layer, so only the mean of many is a prediction. A state's shares are as the DFT code divides it among the atoms, and another division would give other shares.", "zero_of_the_shifts": "The blank only adds HfO₂ to HfO₂, which should shift nothing, yet its vacuum step lies 0.26 ± 0.05 V from that of the stack with no layer, for an unknown cause. So the zero of these shifts is unsure by about that much, and those from the blank were mostly more negative than the measured ones. This layer's mean shift is negative from the blank and positive from the stack with no layer, so the calculation doesn't show which way it moves a threshold.", "threshold_shift_of_all_cells_V": {"mean": -0.161, "standard_error": 0.064, "cells": 128, "mean_from_the_stack_with_no_layer": 0.104}, "r2SCAN": {"vacuum_step_hafnia_less_silica_eV": -2.108, "slab_gap_eV": 3.298, "highest_filled_state_shares": {"O": 0.94, "Si": 0.04, "Hf": 0.0, "Nb": 0.0, "Be": 0.02}, "lowest_empty_state_shares": {"O": 0.32, "Si": 0.01, "Hf": 0.03, "Nb": 0.64, "Be": 0.0}, "threshold_shift_V": 0.588, "largest_force_left_eV_per_angstrom": 0.343, "dopants": {"Be": {"effective_coordination_number": 2.99, "oxygen_bond_angstrom": 1.544, "share_of_its_oxygens_on_Si": 0.5, "share_of_its_oxygens_on_Hf": 0.5}, "Nb": {"effective_coordination_number": 4.55, "oxygen_bond_angstrom": 1.902, "share_of_its_oxygens_on_Si": 0.22, "share_of_its_oxygens_on_Hf": 0.52}}, "Si_O_Si_bridges": 43, "oxygens_on_one_Si": 11, "O_O_bonds": 0}, "structure_from_the_learned_potentials": {"cell_angstrom": [10.5, 10.5, 29.0], "elements": "O Si O Si O O O Si O O Si Si O O Si Si O Si O Si O O O O O O Si O O Si Si O Si O O O O O O O O O Si O Si Si Si Si O O O O O O O O Si Si O O O O Si Si O O Si O O O O Si O O Hf O Hf O O O O O O O Hf Hf O Hf O O O O O O O O O O O Hf O Hf O O O Hf Hf O Hf O Hf O O O O Hf O O O O O Hf Hf Hf O Hf O Hf O O O O O Hf Hf O Hf Hf Hf O Hf O Hf O O O O Nb Nb O O Nb Nb Be O O O O O Nb Nb Be O O O O O O O", "tags": "1001101011100111000101100011100111001000000110010111100010001011001111101211211111111112221221112222222121112221222121212221111122212112222111221111111111111111111111111", "positions_angstrom": [[7.685, 8.284, 15.519], [8.084, 5.656, 6.48], [2.458, 1.23, 7.676], [0.969, 1.626, 11.727], [4.036, 6.188, 9.826], [4.621, 7.228, 5.385], [2.578, 3.186, 9.666], [8.967, 0.831, 7.064], [3.814, 7.407, 12.168], [5.619, 8.281, 10.488], [3.145, 3.507, 11.135], [7.81, 8.662, 6.682], [7.625, 8.585, 8.315], [8.222, 6.752, 10.412], [3.064, 6.442, 11.112], [6.565, 9.155, 9.482], [8.011, 5.58, 8.108], [2.859, 3.557, 5.647], [8.404, 7.239, 6.153], [8.543, 9.595, 11.78], [5.014, 1.647, 7.123], [9.646, 0.859, 15.549], [3.261, 8.948, 17.541], [6.356, 9.006, 6.05], [0.539, 3.223, 7.845], [4.599, 8.04, 7.848], [6.163, 3.356, 10.617], [9.353, 4.406, 10.026], [6.23, 6.283, 12.069], [5.016, 5.669, 5.799], [3.93, 6.607, 8.275], [7.435, 9.903, 10.641], [1.218, 7.384, 9.088], [2.698, 4.964, 11.668], [9.648, 1.973, 6.116], [4.716, 5.544, 7.377], [1.136, 0.788, 10.344], [10.43, 6.488, 8.832], [6.643, 5.344, 5.715], [5.637, 10.237, 8.638], [2.336, 6.854, 8.032], [2.965, 3.714, 7.258], [6.07, 1.26, 8.27], [10.417, 8.645, 15.697], [5.42, 7.633, 12.008], [10.417, 3.417, 6.326], [4.815, 8.59, 6.319], [7.416, 7.776, 13.931], [9.85, 0.458, 8.359], [9.886, 9.612, 10.89], [2.216, 6.923, 16.218], [2.379, 2.394, 12.03], [1.719, 7.164, 10.616], [3.967, 4.629, 5.052], [7.546, 1.38, 7.622], [0.984, 8.976, 8.924], [3.521, 7.389, 17.025], [3.644, 0.997, 6.534], [3.87, 9.921, 6.104], [9.304, 4.615, 6.095], [4.728, 4.362, 14.339], [1.226, 3.705, 5.343], [9.008, 5.864, 9.353], [8.993, 3.634, 11.377], [8.76, 9.914, 6.276], [3.258, 1.998, 5.287], [0.162, 10.209, 9.572], [1.802, 0.046, 15.699], [5.927, 2.201, 9.529], [6.479, 4.761, 10.022], [6.004, 8.425, 13.355], [2.073, 2.758, 8.211], [8.454, 10.432, 20.239], [3.247, 9.112, 22.126], [1.072, 3.735, 18.522], [8.356, 7.716, 20.339], [1.495, 7.997, 22.412], [1.627, 7.82, 20.241], [8.199, 2.552, 20.304], [2.4, 10.474, 19.531], [7.426, 6.192, 14.452], [8.548, 5.268, 19.587], [5.216, 2.409, 20.372], [5.178, 7.997, 20.321], [3.347, 8.743, 19.598], [3.26, 5.435, 20.079], [3.708, 1.226, 17.778], [10.246, 0.084, 23.514], [8.494, 4.182, 23.94], [4.993, 4.181, 23.948], [5.158, 2.039, 15.816], [8.497, 1.376, 23.889], [1.498, 9.436, 23.938], [6.836, 7.601, 18.259], [7.517, 2.9, 11.484], [5.118, 5.177, 20.453], [10.245, 9.112, 22.125], [8.494, 9.434, 23.94], [4.995, 6.624, 23.891], [3.247, 5.332, 23.516], [10.242, 1.334, 21.93], [3.247, 0.081, 23.517], [1.492, 6.626, 23.883], [6.748, 2.25, 18.171], [1.491, 1.377, 23.887], [8.89, 9.772, 16.431], [10.192, 6.579, 19.664], [9.032, 4.66, 12.66], [6.746, 0.082, 23.517], [3.248, 3.862, 22.126], [8.494, 2.746, 22.414], [9.771, 2.809, 18.41], [6.741, 3.863, 22.127], [3.247, 1.335, 21.934], [4.996, 9.433, 23.944], [6.746, 6.464, 16.571], [6.74, 6.586, 21.935], [2.47, 2.532, 14.699], [6.743, 9.113, 22.124], [1.322, 2.301, 20.132], [10.245, 6.584, 21.93], [8.494, 7.997, 22.414], [6.744, 5.331, 23.518], [9.835, 1.232, 19.794], [8.183, 4.767, 16.453], [5.801, 0.831, 17.326], [7.48, 10.105, 17.836], [7.001, 9.265, 19.581], [1.498, 4.184, 23.94], [3.246, 6.585, 21.933], [4.999, 1.376, 23.893], [0.048, 0.101, 18.14], [8.497, 6.623, 23.884], [3.463, 1.768, 19.719], [6.686, 6.23, 19.829], [10.246, 3.86, 22.125], [4.995, 7.995, 22.416], [1.497, 2.746, 22.413], [10.246, 5.332, 23.514], [5.536, 1.453, 13.235], [7.979, 3.797, 18.234], [1.384, 2.213, 17.076], [4.994, 2.745, 22.417], [6.744, 1.337, 21.933], [4.876, 7.036, 16.27], [9.856, 7.728, 17.984], [0.736, 0.89, 13.172], [1.873, 0.425, 17.457], [0.759, 1.688, 14.887], [3.486, 6.742, 18.559], [10.32, 3.342, 14.781], [4.32, 2.697, 14.311], [8.882, 4.608, 14.525], [6.957, 5.974, 10.794], [4.725, 3.319, 11.442], [6.37, 5.13, 18.101], [10.139, 5.992, 15.039], [0.319, 5.468, 17.811], [7.703, 3.018, 14.417], [7.206, 1.304, 13.969], [0.328, 7.007, 16.419], [6.729, 1.939, 20.421], [10.166, 2.554, 11.579], [8.507, 8.326, 12.84], [3.11, 3.707, 18.976], [8.367, 0.362, 12.83], [5.285, 10.371, 19.24], [1.18, 5.109, 20.105], [7.062, 0.327, 15.567]]}, "structure_after_r2SCAN": {"cell_angstrom": [10.5, 10.5, 29.0], "elements": "O Si O Si O O O Si O O Si Si O O Si Si O Si O Si O O O O O O Si O O Si Si O Si O O O O O O O O O Si O Si Si Si Si O O O O O O O O Si Si O O O O Si Si O O Si O O O O Si O O Hf O Hf O O O O O O O Hf Hf O Hf O O O O O O O O O O O Hf O Hf O O O Hf Hf O Hf O Hf O O O O Hf O O O O O Hf Hf Hf O Hf O Hf O O O O O Hf Hf O Hf Hf Hf O Hf O Hf O O O O Nb Nb O O Nb Nb Be O O O O O Nb Nb Be O O O O O O O", "tags": "1001101011100111000101100011100111001000000110010111100010001011001111101211211111111112221221112222222121112221222121212221111122212112222111221111111111111111111111111", "positions_angstrom": [[7.639, 8.09, 15.317], [8.084, 5.656, 6.48], [2.458, 1.23, 7.676], [1.012, 1.586, 11.698], [4.043, 6.154, 9.817], [4.621, 7.228, 5.385], [2.558, 3.182, 9.666], [8.967, 0.831, 7.064], [3.872, 7.3, 12.17], [5.592, 8.27, 10.448], [3.151, 3.493, 11.115], [7.81, 8.662, 6.682], [7.625, 8.585, 8.315], [8.328, 6.765, 10.423], [3.064, 6.402, 11.094], [6.57, 9.157, 9.464], [8.011, 5.58, 8.108], [2.859, 3.557, 5.647], [8.404, 7.239, 6.153], [8.546, 9.567, 11.768], [5.014, 1.647, 7.123], [9.735, 0.73, 15.555], [3.448, 8.947, 17.399], [6.356, 9.006, 6.05], [0.539, 3.223, 7.845], [4.599, 8.04, 7.848], [6.196, 3.356, 10.642], [9.343, 4.355, 9.964], [6.518, 6.623, 12.263], [5.016, 5.669, 5.799], [3.93, 6.607, 8.275], [7.42, 9.88, 10.639], [1.218, 7.387, 9.085], [2.684, 4.937, 11.659], [9.648, 1.973, 6.116], [4.716, 5.544, 7.377], [1.179, 0.768, 10.308], [10.43, 6.488, 8.832], [6.643, 5.344, 5.715], [5.637, 10.237, 8.638], [2.336, 6.854, 8.032], [2.965, 3.714, 7.258], [6.07, 1.26, 8.27], [10.436, 8.524, 15.456], [5.399, 7.799, 12.006], [10.417, 3.417, 6.326], [4.815, 8.59, 6.319], [7.292, 7.554, 13.664], [9.85, 0.458, 8.359], [9.882, 9.629, 10.868], [2.311, 6.946, 16.088], [2.434, 2.35, 12.019], [1.743, 7.17, 10.611], [3.967, 4.629, 5.052], [7.546, 1.38, 7.622], [0.984, 8.976, 8.924], [3.636, 7.372, 16.888], [3.644, 0.997, 6.534], [3.87, 9.921, 6.104], [9.304, 4.615, 6.095], [4.708, 4.224, 14.239], [1.226, 3.705, 5.343], [9.028, 5.838, 9.339], [9.026, 3.579, 11.327], [8.76, 9.914, 6.276], [3.258, 1.998, 5.287], [0.167, 10.21, 9.56], [1.864, -0.054, 15.625], [5.936, 2.31, 9.454], [6.498, 4.858, 10.304], [5.948, 8.597, 13.333], [2.073, 2.758, 8.211], [8.593, 10.445, 20.091], [3.413, 9.09, 22.007], [1.219, 3.711, 18.39], [8.519, 7.703, 20.21], [1.66, 7.976, 22.292], [1.839, 7.819, 20.127], [8.304, 2.537, 20.155], [2.678, 10.487, 19.427], [7.448, 6.001, 14.39], [8.698, 5.247, 19.483], [5.406, 2.376, 20.232], [5.364, 7.967, 20.201], [3.557, 8.744, 19.472], [3.382, 5.453, 19.945], [3.91, 1.253, 17.637], [10.411, 0.063, 23.395], [8.66, 4.16, 23.821], [5.159, 4.16, 23.829], [5.291, 1.796, 15.452], [8.662, 1.355, 23.77], [1.663, 9.414, 23.819], [6.986, 7.526, 18.107], [7.567, 2.805, 11.406], [5.233, 5.172, 20.35], [10.41, 9.09, 22.006], [8.659, 9.412, 23.821], [5.16, 6.603, 23.772], [3.412, 5.31, 23.397], [10.408, 1.313, 21.811], [3.413, 0.06, 23.398], [1.658, 6.604, 23.764], [6.911, 2.187, 17.84], [1.657, 1.356, 23.768], [8.822, 9.571, 16.131], [10.308, 6.537, 19.509], [9.025, 4.627, 12.573], [6.911, 0.061, 23.398], [3.413, 3.84, 22.006], [8.659, 2.725, 22.295], [9.932, 2.77, 18.32], [6.907, 3.841, 22.008], [3.412, 1.314, 21.815], [5.161, 9.411, 23.825], [6.835, 6.347, 16.442], [6.905, 6.564, 21.816], [2.525, 2.393, 14.654], [6.908, 9.092, 22.005], [1.507, 2.308, 20.042], [10.41, 6.563, 21.811], [8.659, 7.976, 22.295], [6.909, 5.309, 23.399], [10.028, 1.2, 19.678], [8.325, 4.676, 16.378], [5.936, 0.739, 17.119], [7.675, 10.04, 17.668], [7.198, 9.227, 19.408], [1.663, 4.162, 23.821], [3.412, 6.564, 21.814], [5.164, 1.354, 23.774], [0.367, 0.062, 18.202], [8.662, 6.602, 23.765], [3.641, 1.811, 19.567], [6.817, 6.196, 19.709], [10.412, 3.838, 22.006], [5.161, 7.973, 22.296], [1.662, 2.725, 22.294], [10.412, 5.31, 23.394], [5.53, 1.395, 12.926], [8.103, 3.716, 18.155], [1.533, 2.151, 16.998], [5.16, 2.723, 22.298], [6.909, 1.315, 21.814], [4.97, 6.941, 16.137], [9.977, 7.675, 17.818], [0.763, 0.8, 13.098], [2.073, 0.377, 17.365], [0.788, 1.548, 14.839], [3.63, 6.74, 18.421], [10.358, 3.214, 14.678], [4.293, 2.578, 14.069], [8.937, 4.487, 14.461], [7.125, 6.048, 10.962], [4.726, 3.317, 11.419], [6.504, 5.039, 18.036], [10.236, 5.862, 14.912], [0.461, 5.423, 17.666], [7.707, 2.925, 14.317], [7.092, 1.248, 13.854], [0.418, 6.949, 16.243], [6.893, 1.872, 20.336], [10.233, 2.54, 11.54], [8.483, 8.277, 12.768], [3.259, 3.732, 18.834], [8.365, 0.324, 12.82], [5.487, 10.306, 19.065], [1.31, 5.098, 19.97], [7.112, 0.137, 15.387]]}, "run_times": ["melt and quench of 2 cells with the learned potential PET-MAD, 64 runs (169 atoms): 3,645 to 6,798 s each on 4 vCPUs (AMD EPYC).", "r²SCAN relaxation, 128 runs (169 atoms): 113 to 1,267 s each on 16 vCPUs (AMD EPYC, Intel Xeon).", "HSE06 single point, 4 runs (169 atoms): 490 to 841 s each on 16 vCPUs (AMD EPYC, Intel Xeon)."]}